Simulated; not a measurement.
{"formula": "Sc3Ta2WC6", "space_group": "C2/m", "property": "electric field gradients and quadrupole couplings", "method": {"name": "r²SCAN", "program": "dft", "known_error": "In our tests on 74 crystals, 83 quadrupole couplings of various elements lay typically 10% from the measured ones, and within 25% four times in five, though small ones can be far off."}, "notes": ["The gradients are for atoms at rest. Vzz is the tensor's principal value of largest size. A coupling is the size of eQVzz/h, for the isotope's tabulated quadrupole moment Q (Stone, IAEA, INDC(NDS)-0833, 2021). A site's number counts its element's sites in the structure's order.", "Spin–orbit coupling is left out, which can move the gradients at and beside Ta and W. In our tests it moved some heavy elements' by next to nothing, and Bi's in Bi₂Se₃ by over half.", "We haven't compared a gradient at W with measurement, so the known error doesn't cover it."], "caution": "Some of these results are doubtful; see the notes after them.", "structure": {"cell": {"a": 5.488, "b": 9.504, "c": 5.589, "beta": 109.1}, "sites": [["Sc", "2a", 0, 0, 0], ["Sc", "4g", 0, 0.3331, 0], ["Ta", "4h", 0, 0.1665, 0.5], ["W", "2d", 0, 0.5, 0.5], ["C", "4i", 0.248, 0, 0.7328], ["C", "8j", 0.2424, 0.3351, 0.7326]], "relaxed_in": "r²SCAN", "starting_structure": "a calculated one from the Alexandria database"}, "values": {"sites": {"Sc1": {"Vzz_1e21_V_per_m2": -0.96, "asymmetry": 0.16, "Vzz_axis": "along b", "isotope": "45Sc", "quadrupole_coupling_size_MHz": 5.13, "highest_NQR_line_MHz": 1.1}, "Sc2": {"Vzz_1e21_V_per_m2": -0.62, "asymmetry": 0.78, "Vzz_axis": "along a", "isotope": "45Sc", "quadrupole_coupling_size_MHz": 3.32, "highest_NQR_line_MHz": 0.665}, "Ta": {"Vzz_1e21_V_per_m2": -11.5, "asymmetry": 0.0, "isotope": "181Ta", "quadrupole_coupling_size_MHz": 880, "highest_NQR_line_MHz": 189}, "W": {"Vzz_1e21_V_per_m2": -8.87, "asymmetry": 0.03}, "C1": {"Vzz_1e21_V_per_m2": -0.23, "asymmetry": 0.71}, "C2": {"Vzz_1e21_V_per_m2": -0.18, "asymmetry": 0.88}}}, "ground_state": {"method": "r²SCAN", "program": "dft", "energy_above_hull_meV_per_atom": 0, "magnetic_order": "none"}, "notes_on_the_results": {"notes": ["At Ta, W, C1 and C2, a coarser mesh of k-points may change the gradient by up to a quarter, or by 0.04 × 10²¹ V/m² where it is small.", "Where the asymmetry is near 1, Vzz's sign and axis say little."]}, "run_times": {"this_property": ["r²SCAN single point with electric field gradients, 2 runs (12 atoms): 14 s (9×9×9 k-mesh) and 18 s (1,584 k-points) on 16 vCPUs (AMD EPYC)."]}}